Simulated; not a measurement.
{"formula": "LaAgGa2Al", "space_group": "I-4m2", "property": "relaxed structure and formation energy", "method": {"name": "r²SCAN", "program": "dft", "known_error": "On alloys and other crystals with few anions or none in our tests, it missed measured formation enthalpies by 0.05 eV per atom and volumes by 1.5% on average. Its competing phases and elements may have used any of our builds. Put on one zero, their energies agreed within 0.13 meV per atom in nine of ten, but about one magnetic run in fifty ended in another state."}, "notes": ["A learned potential took the relaxation's first steps, and DFT finished it. No distortion of lower symmetry was looked for, except any that an order of spins or orbitals brings, so the crystal may be unstable against one.", "The hull is built from a list of measured and predicted phases of these elements, in the same method. Most of those were relaxed by a learned potential and then loosely by DFT, which in a few left the potential's cell as it was.", "In our tests the cohesive energies of 22 transition metals missed by 0.4 eV per atom on average, and a compound carries its elements' errors in proportion.", "The states at the Fermi level are averaged over about 0.1 eV.", "The formation energy is relative to double hcp La, fcc Ag, α-Ga and fcc Al.", "Our list of phases has no other structure of this formula, so none was compared."], "values": {"formation_energy_eV_per_atom": -0.571, "energy_above_hull_meV_per_atom": 0, "cohesive_energy_eV_per_atom": 3.78, "band_gap_eV": 0.0, "states_at_fermi_level_per_eV_per_atom": 0.25, "unenhanced_sommerfeld_coefficient_mJ_per_K2_per_mol_of_atoms": 0.59, "density_g_per_cm3": 6.71, "volume_Å3_per_atom": 20.47, "magnetic_order": "none", "dimensions_of_bonding": 3, "is_polar": false, "nearest_neighbours_Å": {"Ga–Ga": 2.49, "Ag–Ga": 2.63, "Ga–Al": 2.63, "La–Ga": 3.29}, "neighbours": {"La": "8 Ga at 3.29 Å, 4 Ag at 3.50 Å and 4 Al at 3.50 Å", "Ag": "4 Ga at 2.63 Å, 4 Al at 3.04 Å and 4 La at 3.50 Å [distorted cuboctahedron]", "Ga": "1 Ga at 2.49 Å, 2 Ag at 2.63 Å, 2 Al at 2.63 Å and 4 La at 3.29 Å", "Al": "4 Ga at 2.63 Å, 4 Ag at 3.04 Å and 4 La at 3.50 Å [distorted cuboctahedron]"}, "lowest_mixture_of_other_formulas": [{"formula": "LaAgGa3", "space_group": "I-4m2", "share_of_atoms": 0.5, "formation_energy_eV_per_atom": -0.572, "structure_is_by_analogy": true}, {"formula": "LaAg2Al3", "space_group": "P6/mmm", "share_of_atoms": 0.3, "formation_energy_eV_per_atom": -0.414, "structure_is_from": "Alexandria"}, {"formula": "LaGa2Al", "space_group": "C2/m", "share_of_atoms": 0.2, "formation_energy_eV_per_atom": -0.667, "structure_is_by_analogy": true}], "energy_above_that_mixture_meV_per_atom": -27}, "structure": {"cell": {"a": 4.304, "c": 11.049}, "sites": [["La", "2a", 0, 0, 0], ["Ag", "2c", 0, 0.5, 0.25], ["Ga", "4e", 0, 0, 0.3871], ["Al", "2d", 0, 0.5, 0.75]], "relaxed_in": "r²SCAN", "before_relaxation": {"source": "a calculated one from the Alexandria database", "space_group": "I-4m2", "cell": {"a": 4.318, "c": 11.147}, "sites": [["La", "2a", 0, 0, 0], ["Ag", "2c", 0, 0.5, 0.25], ["Ga", "4e", 0, 0, 0.3877], ["Al", "2d", 0, 0.5, 0.75]]}}, "notes_on_the_results": {"notes": ["The relaxed crystal is itself among the listed phases, one from Alexandria.", "No lower state came from starting with parallel spins."]}, "run_times": {"relaxation_and_ground_state": ["The learned potential PET-MAD, first guess at the structure, which DFT may not use (5 atoms): 12 s on 4 vCPUs (Intel Xeon).", "r²SCAN single point, 5 runs (5 atoms): from 7 s (400 k-points, light settings) to 12 s (400 k-points, spin-polarised, light settings) on 4 vCPUs (AMD EPYC), summing to 49 s.", "r²SCAN relaxation, 2 runs (5 atoms): 15 s (400 k-points, 5 steps) and 19 s (864 k-points, 4 steps) on 4 vCPUs (AMD EPYC).", "r²SCAN single point with band energies (5 atoms, 512 k-points, bands at 184 k-points): 17 s on 4 vCPUs (AMD EPYC).", "Together these used 7.5 vCPU-minutes."]}}